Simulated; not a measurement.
{"formula": "AgBr", "space_group": "Fm-3m", "property": "sound speeds, the Debye temperature, and rough estimates of the thermal conductivity", "method": {"name": "Christoffel's equation for sound, starting from the crystal as relaxed in r²SCAN", "program": "dft", "run_in": "r²SCAN", "by_quantity": ["Debye temperature, longitudinal speed of sound, transverse speed of sound: r²SCAN, from the elastic constants"], "in_general": "The elastic constants, from strained cells in the ground state's own method, give the speeds and the Debye temperature. Cahill's model gives the conductivity of a glass, and Slack's formula a rough one for the crystal, with no scattering calculated and the anharmonicity guessed from Poisson's ratio. In our test on 51 measured crystals, with r²SCAN's elastic constants, Slack's was typically off by a factor of 2.6, either way. The ground state's own program gives the stresses. Our own scripts fit the elastic constants to them, and apply the published formulas."}, "values": {"longitudinal_sound_speed_of_a_polycrystal_in_km/s": 3.02, "shear_sound_speed_of_a_polycrystal_in_km/s": 1.25, "Debye_mean_of_the_sound_speeds_in_km/s": 1.4, "highest_sound_speed_in_any_direction_in_km/s": 3.21, "lowest_sound_speed_in_any_direction_in_km/s": 1.08, "acoustic_impedance_of_a_polycrystal_in_MRayl": 19.5, "Debye_temperature_from_the_elastic_constants_in_K": 145, "least_lattice_thermal_conductivity_at_300_K_by_Cahill's_model_in_W/(m_K)": 0.36, "lattice_thermal_conductivity_at_300_K_by_Slack's_formula_in_W/(m_K)": 0.8}, "structure": {"cell": {"a": 5.785}, "sites": [["Ag", "4a", 0, 0, 0], ["Br", "4b", 0.5, 0.5, 0.5]], "relaxed_in": "r²SCAN", "starting_structure": "a measured one from the Crystallography Open Database"}, "notes_on_the_results": {"notes": ["Sound, from the elastic constants by the DFT code's r²SCAN: in a polycrystal 3.02 km/s lengthwise and 1.25 in shear, from a bulk modulus of 45.4 GPa, a shear modulus of 10.1 GPa and a density of 6.44 g/cm³. Its acoustic impedance is 19.5 MRayl.", "The three waves' speeds in km/s are 3.21, 1.08 and 1.08 along a. Over all directions they range from 1.08 to 3.21.", "Debye temperature: 145 K, from a mean speed of 1.40 km/s, which is over the single crystal's directions and weights the slowest waves most.", "Cahill's model gives 0.36 W/(m K) at 300 K for the conductivity that its lattice would have as a glass, which is roughly the least that it could have.", "Slack's formula gives 0.75 W/(m K) at 300 K, for 2 atoms in the primitive cell and a Grüneisen parameter of 2.58, which is only guessed from Poisson's ratio, 0.40. No scattering of phonons was calculated."]}, "run_times": {"this_calculation": ["r²SCAN relaxation in a fixed cell for the elastic constants, 2 runs (2 atoms, 7×7×7 k-mesh, 1 step): 3 to 4 s each on 4 vCPUs (Intel Xeon)."]}}